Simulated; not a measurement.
{"formula": "Na2Hf(BO3)2", "space_group": "R-3", "property": "relaxed structure and formation energy", "method": {"name": "r²SCAN", "program": "dft", "known_error": "On oxides and halides in our tests, it missed measured formation enthalpies by 0.07 eV per atom and volumes by 1% on average. Its competing phases and elements may have used any of our builds. Put on one zero, their energies agreed within 0.13 meV per atom in nine of ten, but about one magnetic run in fifty ended in another state."}, "notes": ["A learned potential took the relaxation's first steps, and DFT finished it. No distortion of lower symmetry was looked for, except any that an order of spins or orbitals brings, so the crystal may be unstable against one.", "The values with spin–orbit coupling rest on a further run, with no atom moved. All the others leave it out.", "The hull is built from a list of measured and predicted phases of these elements, in the same method. Most of those were relaxed by a learned potential and then loosely by DFT, which in a few left the potential's cell as it was.", "In our tests the cohesive energies of 22 transition metals missed by 0.4 eV per atom on average, and a compound carries its elements' errors in proportion.", "The formation energy is relative to bcc Na, hcp Hf, α-rhombohedral B and O₂ molecules.", "Our list of phases has no other structure of this formula, so none was compared.", "The gap in r²SCAN is typically 20 to 30% too narrow, by our tests."], "values": {"formation_energy_eV_per_atom": -2.828, "energy_above_hull_meV_per_atom": 0, "cohesive_energy_eV_per_atom": 6.28, "band_gap_eV": 5.49, "gap_is_direct": false, "least_direct_gap_eV": 5.66, "density_g_per_cm3": 4.65, "volume_Å3_per_atom": 11.1, "magnetic_order": "none", "formation_energy_with_spin_orbit_eV_per_atom": -2.827, "band_gap_with_spin_orbit_eV": 5.48, "least_direct_gap_with_spin_orbit_eV": 5.66, "dimensions_of_bonding": 3, "is_polar": false, "nearest_neighbours_Å": {"B–O": 1.38, "Hf–O": 2.08, "Na–O": 2.36}, "neighbours": {"Na": "6 O (3 at 2.36 and 3 at 2.60 Å) [3 more O at 3.07 Å]", "Hf": "6 O at 2.08 Å [HfO₆ octahedron, angles 87 to 93°]", "B": "3 O at 1.38 Å", "O": "1 B at 1.38 Å, 1 Hf at 2.08 Å (B–O–Hf 133°) and 2 Na at 2.36 and 2.60 Å"}, "shortest_distances_of_other_pairs_Å": {"Na–Na": 3.1, "Na–Hf": 3.28}, "lowest_mixture_of_other_formulas": [{"formula": "NaBO2", "space_group": "R-3c", "share_of_atoms": 0.727, "formation_energy_eV_per_atom": -2.435, "structure_is_from": "the Materials Project"}, {"formula": "HfO2", "space_group": "P2_1/c", "share_of_atoms": 0.273, "formation_energy_eV_per_atom": -3.802, "structure_is_from": "the Materials Project"}], "energy_above_that_mixture_meV_per_atom": -20}, "structure": {"cell": {"a": 5.061, "c": 16.519}, "sites": [["Na", "6c", 0, 0, 0.1983], ["Hf", "3a", 0, 0, 0], ["B", "6c", 0, 0, 0.409], ["O", "18f", 0.0318, 0.4398, 0.2568]], "relaxed_in": "r²SCAN", "before_relaxation": {"source": "a guess, made by putting other elements into another crystal's structure, and relaxing or resizing it with learned potentials", "space_group": "R-3", "cell": {"a": 5.055, "c": 16.536}, "sites": [["Na", "6c", 0, 0, 0.1984], ["Hf", "3a", 0, 0, 0], ["B", "6c", 0, 0, 0.4092], ["O", "18f", 0.032, 0.4386, 0.2568]]}}, "notes_on_the_results": {"notes": ["Through its 6 O, Na shares a face with 1 Hf, edges with 3 Na, and corners with 3 Hf and 6 B. Through its 6 O, Hf shares faces with 2 Na, and corners with 6 Na and 6 B. Through its 3 O, B shares corners with 6 Na and 3 Hf.", "The relaxed crystal is itself among the listed phases, one built by analogy with a form of Cs₂HfB₂O₆.", "No moments survive from a start with parallel spins.", "The band gap is indirect, from the zone-boundary point k = (0.5, 0, 0.5) to Γ. The least direct gap lies at Γ. Here k is in the reciprocal axes of the conventional cell."]}, "run_times": {"relaxation_and_ground_state": ["The learned potential PET-MAD, first guess at the structure, which DFT may not use (11 atoms): 14 s on 4 vCPUs (AMD EPYC).", "r²SCAN single point, 3 runs (11 atoms): from 6 s (81 k-points, spin-polarised) to 10 s (320 k-points) on 4 vCPUs (AMD EPYC), summing to 22 s.", "r²SCAN relaxation (11 atoms, 81 k-points, 6 steps): 7 s on 4 vCPUs (AMD EPYC).", "r²SCAN single point with band energies, 2 runs (11 atoms, 81 k-points): 9 s (bands at 25 k-points) and 10 s (bands at 91 k-points) on 4 vCPUs (AMD EPYC).", "r²SCAN+SOC single point with band energies (11 atoms, 4×4×4 k-mesh, bands at 10 k-points): 4 s on 16 vCPUs (AMD EPYC).", "Together these used 5.2 vCPU-minutes."]}}